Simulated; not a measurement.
{"formula": "Cs3Cu2I5", "space_group": "Pnma", "property": "an insulator's band gap by Slater's half-occupation idea, a semilocal stand-in for GW", "method": {"name": "the DFT-1/2 method, starting from the crystal as relaxed in r²SCAN+rVV10", "program": "VASP 6.6.1; Quantum ESPRESSO 7.5 for the free atoms' tabulated potentials", "run_in": "PBEsol-1/2", "in_general": "Ferreira, Marques and Teles's method (2008) adds to PBEsol the change in an atom's potential on losing half an electron, cut off to give the widest gap. It is self-consistent, without spin–orbit coupling. Against Tran and Blaha's measured gaps (2017), ours average 0.3 eV too wide for 32 semiconductors (at worst 1.0), and too narrow for five wide-gap oxides (0.5), seven wide-gap halides (1.0), and copper(I) oxide and halides (0.9). Quantum ESPRESSO's atomic code gives that change in the potential, and VASP the levels. Our own scripts trim the change, add it to the PAW data, choose the shells and radii, and find the band edges.", "caveats": ["The compounds of copper(I) that we compared with measurement have much Cu d at the top too. On average the gaps of three halides and an oxide came out 0.9 eV too narrow, and those of six chalcopyrites with S, Se or Te 0.3 eV.", "Its base functional and its rule for d shells were kept here partly because the alternatives overshot measured gaps further, and this crystal may have been among those compared."]}, "notes": ["In plain PBEsol, the valence top's projection on the atoms' orbitals is 69% Cu d and 29% I p. Half an electron was taken from each of Cu 3d and I 5p."], "structure": {"cell": {"a": 10.089, "b": 11.576, "c": 14.145}, "sites": [["Cs", "4c", 0.0887, 0.25, 0.0505], ["Cs", "8d", 0.0521, 0.5107, 0.3224], ["Cu", "4c", 0.2118, 0.25, 0.4548], ["Cu", "4c", 0.2409, 0.25, 0.6268], ["I", "4c", 0.1593, 0.25, 0.7938], ["I", "4c", 0.2957, 0.25, 0.2841], ["I", "4c", 0.4615, 0.25, 0.0116], ["I", "8d", 0.1938, 0.5589, 0.0497]], "relaxed_in": "r²SCAN+rVV10", "starting_structure": "a measured one from the Crystallography Open Database"}, "values": {"band_gap_in_PBEsol-1/2_in_eV": 3.97, "excess_of_the_least_direct_gap_over_the_band_gap_in_PBEsol-1/2_in_eV": 0}, "notes_on_the_results": {"notes": ["Band gap in PBEsol-1/2, by VASP, on the structure that r²SCAN+rVV10 gave: 3.97 eV, direct, at Γ.", "The radii were scanned on a coarser k-mesh, where plain PBEsol gives a gap of 2.43 eV. Each shell was scanned with the other kept shells corrected. With Cu 3d's potential cut off at 0.90, 1.06 and 1.24 Å, the gap is 3.90, 3.96 and 3.89 eV, against 2.95 without it, so 1.05 Å was taken, at the peak of a curve through those. With I 5p's potential cut off at 1.82, 2.13 and 2.49 Å, the gap is 3.86, 3.96 and 3.87 eV, against 3.00 without it, so 2.14 Å was taken, at the peak of a curve through those.", "With the correction, the projection is 66% Cu d and 32% I p at the valence top, and 32% Cu s, 20% I s, 19% I p and 16% Cs s at the conduction bottom. Only 46% of the bottom projects on the atoms' orbitals, so much of it lies outside their spheres, which those shares don't show. The compounds of copper(I) that we compared with measurement have much Cu d at the top too. On average the gaps of three halides and an oxide came out 0.9 eV too narrow, and those of six chalcopyrites with S, Se or Te 0.3 eV.", "Band gap in r²SCAN+rVV10 itself, by our DFT code in the ground state: 2.95 eV, direct, at Γ."]}, "run_times": {"this_calculation": ["VASP, PBEsol-1/2 ground state and band-edge search, with the coarser runs that choose the correction (40 atoms, 8 k-points): 3.4 h on 60 vCPUs (AMD EPYC)."]}}